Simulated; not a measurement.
{"formula": "Sr6Co(CN2)2N3", "space_group": "P2_12_12", "property": "surface energy and band edges", "of": {"face": "(1 1 0)", "terminations": ["2 Sr, with N at 0.57 Å beneath it as cut", "Sr, with N at 0.30 Å beneath it as cut"]}, "method": {"name": "r²SCAN on a slab, with HSE06 for the band edges that are marked so", "program": "dft", "known_error": "Magnets with a gap are untested, and on ten faces of other crystals ionisation energies were on average 0.8 eV too low in r²SCAN and 0.4 eV off in HSE06, and up to 1.7 and 1.1 too low."}, "notes": ["The slab was started in the crystal's magnetic order, and no other was tried at the face.", "The band edges are the crystal's own, and leave out the face's states in the gap, which either side may hold.", "The moments are sizes, for each element's outermost atoms, however deep those lie. Each is within a sphere whose radius is about 0.4 of its atom's shortest bond, so a change in that bond at the face changes the value by that alone.", "The cut breaks 17.7 Sr–N (2.57 to 3.07 Å) and 1.5 Sr–C (2.73 Å) bonds per nm², for the two new faces together.", "The slab's two sides differ, so its energy and stress are their means, and any pair of numbers is in the order of the terminations.", "The slab's atoms weren't shaken in DFT, so any distortion that orders the orbitals at the face may have been missed. In our tests with a U on six faces whose ions have a choice of orbitals, shaking lowered two surface energies, by 12 and 23%.", "The slab is bare and stoichiometric. A learned potential (PET-OMat) chose its cut and starting positions, from which r²SCAN relaxed it, with its middle held. A reconstruction may have been missed.", "The remaining notes are on the crystal's structure and ground state.", "r²SCAN can choose the wrong magnetic order, or give one to a crystal that really has none."], "caution": "Some of these results are doubtful; see the notes after them.", "values": {"mean_surface_energy_J_per_m2": 0.75, "ionisation_energy_eV": [2.92, 1.77], "electron_affinity_eV": [1.9, 0.74], "ionisation_energy_hse06_eV": [3.94, 2.68], "electron_affinity_hse06_eV": [1.61, 0.35], "empty_surface_states_below_conduction_bottom_eV": 0.44, "mean_tensile_surface_stress_averaged_over_directions_N_per_m": 0.2, "outer_atoms_move_out_from_slab_middle_A": [{"Sr": -0.03}, {"Sr": -0.2}], "moment_within_spheres_of_topmost_atoms_μB": [{"Co": 1.57}, {"Co": {"least": 1.57, "greatest": 1.98}}], "their_moment_within_spheres_in_the_crystal_μB": [{"Co": 1.59}, {"Co": 1.59}]}, "structure": {"cell": {"a": 9.853, "b": 14.619, "c": 3.856}, "sites": [["Sr", "4c", 0.0723, 0.3897, 0.4384], ["Sr", "4c", 0.0936, 0.8377, 0.9936], ["Sr", "4c", 0.2453, 0.559, 0.9385], ["Co", "2a", 0, 0, 0.5223], ["C", "4c", 0.2294, 0.2213, 0.6864], ["N", "2b", 0, 0.5, 0.9333], ["N", "4c", 0.136, 0.2498, 0.8688], ["N", "4c", 0.1659, 0.947, 0.5259], ["N", "4c", 0.1687, 0.694, 0.4675]], "relaxed_in": "r²SCAN", "starting_structure": "a calculated one from the Materials Project", "slab": {"atoms": 192, "thickness_A": 24.5, "surface_cell": {"a": 7.71, "b": 17.63, "gamma": 90.0}}}, "ground_state": {"method": "r²SCAN", "program": "dft", "energy_above_hull_meV_per_atom": 0, "magnetic_order": "antiferromagnetic"}, "notes_on_the_results": {"notes": ["The ionisation energy lies outside the usual range, so it may be wrong.", "Relaxing moves N atoms by up to 1.8 Å, so the values are of a face that has rearranged, and may no longer end as it was cut.", "The lowest of the face's empty states lies only 1.18 eV under the lower of the two vacuum levels. If it's on that side, it may reach well outside the face.", "Another cut of this face, which the learned potential puts about as low or lower, wasn't calculated to the end or failed a check.", "The remaining notes are on the crystal's structure and ground state.", "Without a U, the gap in r²SCAN of a compound with moments on an open d shell can be several times too narrow."]}, "run_times": {"this_property": ["The learned potential PET-OMat, first guess at the structure, which DFT may not use (64 atoms): 18 s on 4 vCPUs (AMD EPYC).", "The learned potential PET-OMat, screening and relaxations of candidate slabs, 6 runs: from 13 s (at most 96 atoms) to 28 min (at most 200 atoms, 12 faces) on 16 vCPUs, summing to 45 min.", "r²SCAN single point, 15 runs (spin-polarised): from 55 s (64 atoms, 18 k-points) to 25 min (192 atoms, 6 k-points, cell with vacuum) on 16 vCPUs (AMD EPYC), summing to 1.8 h.", "r²SCAN single point, 4 runs (32 k-points, spin-polarised, cell with vacuum): from 25 min (128 atoms) to 54 min (192 atoms) on 32 vCPUs, summing to 2.8 h.", "r²SCAN relaxation in a fixed cell, 5 runs (spin-polarised, cell with vacuum): from 3.0 min (64 atoms, 6 k-points, 9 steps) to 13 min (128 atoms, 6 k-points, 12 steps) on 16 vCPUs (AMD EPYC), summing to 42 min.", "r²SCAN relaxation in a fixed cell, 3 runs (spin-polarised, cell with vacuum): from 14 min (192 atoms, 6 k-points, 8 steps) to 48 min (192 atoms, 15 k-points, 7 steps) on 32 vCPUs, summing to 78 min.", "r²SCAN single point with band energies, 3 runs (spin-polarised): from 28 s (64 atoms, 8 k-points, bands at 1 k-point) to 50 min (192 atoms, 8 k-points, bands at 17 k-points, cell with vacuum) on 16 vCPUs (AMD EPYC), summing to 59 min.", "HSE06 single point (64 atoms, 4 k-points, spin-polarised): 95 s on 32 vCPUs (AMD EPYC).", "HSE06 single point, 2 runs (128 atoms, spin-polarised, cell with vacuum): 22 min (3 k-points) and 23 min (6 k-points) on 32 vCPUs.", "HSE06 single point (64 atoms, 6 k-points, spin-polarised, cell with vacuum): 9.4 min on 16 vCPUs (AMD EPYC).", "Together these used 225 vCPU-hours.", "These runs were for 4 cuts of its faces together."]}}